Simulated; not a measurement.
{"formula": "ScRuRhIn", "space_group": "Pmmm", "property": "relaxed structure and formation energy", "method": {"name": "r²SCAN", "program": "dft", "known_error": "On alloys and other crystals with few anions or none in our tests, it missed measured formation enthalpies by 0.05 eV per atom and volumes by 1.5% on average. Its competing phases and elements may have used any of our builds. Put on one zero, their energies agreed within 0.13 meV per atom in nine of ten, but about one magnetic run in fifty ended in another state."}, "notes": ["A learned potential took the relaxation's first steps, and DFT finished it. No distortion of lower symmetry was looked for, except any that an order of spins or orbitals brings, so the crystal may be unstable against one.", "The hull is built from a list of measured and predicted phases of these elements, in the same method. Most of those were relaxed by a learned potential and then loosely by DFT, which in a few left the potential's cell as it was.", "In our tests the cohesive energies of 22 transition metals missed by 0.4 eV per atom on average, and a compound carries its elements' errors in proportion.", "The states at the Fermi level are averaged over about 0.1 eV.", "The formation energy is relative to hcp Sc (ferromagnetic in r²SCAN, unlike the real metal; the moments lower that metal by about 40 meV per Sc atom), hcp Ru, fcc Rh and tetragonal In.", "Our list of phases has no other structure of this formula, so none was compared."], "values": {"formation_energy_eV_per_atom": -0.653, "energy_above_hull_meV_per_atom": 1, "cohesive_energy_eV_per_atom": 5.19, "band_gap_eV": 0.0, "states_at_fermi_level_per_eV_per_atom": 0.45, "unenhanced_sommerfeld_coefficient_mJ_per_K2_per_mol_of_atoms": 1.07, "density_g_per_cm3": 9.27, "volume_Å3_per_atom": 16.29, "magnetic_order": "none", "dimensions_of_bonding": 3, "is_polar": false, "nearest_neighbours_Å": {"Rh–In": 2.76, "Sc–Ru": 2.76}, "neighbours": {"Sc": "4 Ru at 2.76 Å, 4 Rh at 2.77 Å, 4 In at 3.15 Å and 2 Sc at 3.28 Å", "Ru": "4 Sc at 2.76 Å, 4 In at 2.77 Å and 4 Rh at 3.15 Å", "Rh": "4 In at 2.76 Å, 4 Sc at 2.77 Å and 4 Ru at 3.15 Å", "In": "4 Rh at 2.76 Å, 4 Ru at 2.77 Å and 4 Sc at 3.15 Å"}, "shortest_distances_of_other_pairs_Å": {"Ru–Ru": 3.28, "Rh–Rh": 3.28, "In–In": 3.28}, "lowest_mixture_of_other_formulas": [{"formula": "ScRh2In", "space_group": "Fm-3m", "share_of_atoms": 0.5, "formation_energy_eV_per_atom": -0.926, "structure_is_from": "the Materials Project"}, {"formula": "ScRu2", "space_group": "P6_3/mmc", "share_of_atoms": 0.288, "formation_energy_eV_per_atom": -0.404, "structure_is_from": "the Materials Project"}, {"formula": "RuIn3", "space_group": "P4_2/mnm", "share_of_atoms": 0.154, "formation_energy_eV_per_atom": -0.243, "structure_is_from": "the Materials Project"}, {"formula": "Sc3Ru2In", "space_group": "P4/mmm", "share_of_atoms": 0.058, "formation_energy_eV_per_atom": -0.643, "structure_is_from": "OQMD"}], "energy_above_that_mixture_meV_per_atom": 1}, "structure": {"cell": {"a": 3.282, "b": 4.444, "c": 4.467}, "sites": [["Sc", "1a", 0, 0, 0], ["Ru", "1f", 0.5, 0.5, 0], ["Rh", "1d", 0.5, 0, 0.5], ["In", "1g", 0, 0.5, 0.5]], "relaxed_in": "r²SCAN", "before_relaxation": {"source": "a calculated one from the Alexandria database", "space_group": "Pmmm", "cell": {"a": 3.308, "b": 4.478, "c": 4.499}, "sites": [["Sc", "1a", 0, 0, 0], ["Ru", "1f", 0.5, 0.5, 0], ["Rh", "1d", 0.5, 0, 0.5], ["In", "1g", 0, 0.5, 0.5]]}}, "notes_on_the_results": {"notes": ["The relaxed crystal is itself among the listed phases, one from Alexandria.", "No lower state came from starting with parallel or opposed spins."]}, "run_times": {"relaxation_and_ground_state": ["The learned potential PET-MAD, first guess at the structure, which DFT may not use (4 atoms): 16 s on 4 vCPUs (AMD EPYC).", "r²SCAN single point, 12 runs: from 7 s (4 atoms, 128 k-points, spin-polarised) to 19 s (8 atoms, 256 k-points, spin-polarised, light settings) on 4 vCPUs (AMD EPYC), summing to 2.3 min.", "r²SCAN relaxation (4 atoms, 588 k-points, 5 steps): 13 s on 4 vCPUs (AMD EPYC).", "r²SCAN relaxation (4 atoms, 3,146 k-points, 5 steps): 15 s on 16 vCPUs (AMD EPYC).", "r²SCAN single point with band energies (4 atoms, 686 k-points, bands at 518 k-points): 13 s on 4 vCPUs (AMD EPYC).", "Together these used 16 vCPU-minutes."]}}